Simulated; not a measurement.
{"formula": "Ba3Mg2Ga4", "space_group": "C2/m", "property": "relaxed structure and formation energy", "method": {"name": "r²SCAN", "program": "dft", "known_error": "On alloys and other crystals with few anions or none in our tests, it missed measured formation enthalpies by 0.05 eV per atom and volumes by 1.5% on average. Its competing phases and elements may have used any of our builds. Put on one zero, their energies agreed within 0.13 meV per atom in nine of ten, but about one magnetic run in fifty ended in another state."}, "notes": ["A learned potential took the relaxation's first steps, and DFT finished it. No distortion of lower symmetry was looked for, except any that an order of spins or orbitals brings, so the crystal may be unstable against one.", "The states at the Fermi level are averaged over about 0.1 eV.", "A label such as Ba1 counts that element's sites, in the structure's order.", "The formation energy is relative to bcc Ba, hcp Mg and α-Ga.", "Our list of phases has no other structure of this formula, so none was compared."], "structure": {"cell": {"a": 12.76, "b": 4.4, "c": 10.521, "beta": 113.34}, "sites": [["Ba", "2a", 0, 0, 0], ["Ba", "4i", 0.4109, 0, 0.3166], ["Mg", "4i", 0.3159, 0, 0.7135], ["Ga", "4i", 0.1694, 0, 0.4456], ["Ga", "4i", 0.2669, 0, 0.9527]], "relaxed_in": "r²SCAN", "before_relaxation": {"source": "a calculated one from the Alexandria database", "space_group": "C2/m", "cell": {"a": 12.909, "b": 4.422, "c": 10.528, "beta": 112.78}, "sites": [["Ba", "2a", 0, 0, 0], ["Ba", "4i", 0.4056, 0, 0.3154], ["Mg", "4i", 0.3204, 0, 0.7119], ["Ga", "4i", 0.159, 0, 0.4471], ["Ga", "4i", 0.2713, 0, 0.9548]]}}, "values": {"formation_energy_eV_per_atom": -0.366, "energy_above_hull_meV_per_atom": 74, "cohesive_energy_eV_per_atom": 2.69, "band_gap_eV": 0.0, "states_at_fermi_level_per_eV_per_atom": 0.48, "unenhanced_sommerfeld_coefficient_mJ_per_K2_per_mol_of_atoms": 1.13, "density_g_per_cm3": 4.53, "volume_Å3_per_atom": 30.13, "magnetic_order": "antiferromagnetic", "kind_of_order_is_decided_in_this_method": true, "net_moment_μB_per_formula_unit": 0.0, "dimensions_of_bonding": 3, "is_polar": false, "nearest_neighbours_Å": {"Ga–Ga": 2.52, "Mg–Ga": 2.7, "Ba–Ga": 3.53}, "neighbours": {"Ba1": "6 Ga (4 at 3.57 and 2 at 3.63 Å), 4 Mg at 3.72 Å and 6 Ba (2 at 4.40 and 4 at 4.50 Å) [2 more Ga at 4.32 Å]", "Ba2": "8 Ga at 3.53 to 3.83 Å, 3 Mg (2 at 3.55 and 1 at 3.62 Å) and 5 Ba (1 at 3.62, 2 at 4.40 and 2 at 4.50 Å)", "Mg": "4 Ga (1 at 2.70 and 3 at 2.82 Å) and 5 Ba (2 at 3.55, 1 at 3.62 and 2 at 3.72 Å)", "Ga1": "3 Mg (1 at 2.70 and 2 at 2.82 Å), 2 Ga at 2.92 Å and 5 Ba (2 at 3.74, 2 at 3.77 and 1 at 3.83 Å)", "Ga2": "2 Ga at 2.52 Å (121° apart), 1 Mg at 2.82 Å and 6 Ba at 3.53 to 3.63 Å"}, "lowest_mixture_of_other_formulas": [{"formula": "BaMgGa", "space_group": "P4/nmm", "share_of_atoms": 0.667, "formation_energy_eV_per_atom": -0.372, "structure_is_from": "OQMD"}, {"formula": "BaGa2", "space_group": "P6/mmm", "share_of_atoms": 0.333, "formation_energy_eV_per_atom": -0.577, "structure_is_from": "the Materials Project"}], "energy_above_that_mixture_meV_per_atom": 74}, "notes_on_the_results": {"notes": ["The hull is built from a list of measured and predicted phases of these elements, in the same method. Most of those were relaxed by a learned potential and then loosely by DFT, which in a few left the potential's cell as it was. Unlike the crystal, the competing phases and elements weren't searched for opposed orders of spins that no one atom holds, which could lower some of them.", "Each spin is spread over several atoms or lies between them. The spin density's absolute value adds up to 0.87 μB per formula unit, and the moments within atomic spheres, without their signs, to 0.24. The state that counts as parallel spins has a net moment of 0.66 μB per formula unit, though part of that state's own spin density is opposed, so that its absolute value adds up to 0.87. DFT often gives a metal weak moments that the real one lacks, so this one's may not be real."]}, "run_times": {"relaxation_and_ground_state": ["The learned potential PET-MAD, first guess at the structure, which DFT may not use (9 atoms): 12 s on 4 vCPUs (AMD EPYC).", "r²SCAN single point, 2 runs (9 atoms): 9 s (144 k-points, light settings) and 22 s (36 k-points, spin-polarised) on 4 vCPUs (AMD EPYC).", "r²SCAN single point, 13 runs: from 9 s (9 atoms, 400 k-points) to 26 s (9 atoms, 400 k-points, spin-polarised) on 16 vCPUs (AMD EPYC), summing to 3.4 min.", "r²SCAN relaxation, 2 runs (9 atoms, 144 k-points): 24 s (6 steps) and 31 s (spin-polarised, 7 steps) on 16 vCPUs (AMD EPYC).", "r²SCAN single point, 19 runs (spin-polarised): from 29 s (9 atoms, 64 k-points, light settings) to 7.0 min (18 atoms, 192 k-points) on 4 vCPUs (Intel Xeon), summing to 29 min.", "r²SCAN single point, 2 runs (18 atoms, 405 k-points, spin-polarised): 4.7 to 6.3 min each on 16 vCPUs (Intel Xeon).", "r²SCAN single point with band energies (18 atoms, 192 k-points, bands at 146 k-points, spin-polarised): 2.0 min on 16 vCPUs (Intel Xeon).", "Together these used 6.6 vCPU-hours."]}}